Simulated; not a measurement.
{"formula": "La2YRh", "space_group": "Cmcm", "property": "orbital make-up of the electronic states", "method": {"name": "r²SCAN, with Löwdin's projections of the states", "program": "our DFT code", "known_error": "In our tests on 61 crystals, our DFT code and VASP agreed within 0.05 eV on a centre and 1 point on a share nine times in ten, but another choice of orbitals often changes a share by 10 to 60% of itself, and typically moves a centre by 0.1 eV, or by 0.3 for an early metal's d and 0.7 for a metal's p."}, "notes": ["Our DFT code projects the states on free atoms' orbitals, made orthogonal by Löwdin's method, and our own script averages over energy, so counts and shares are approximate.", "A shell's centre is the mean energy of the middle 80% of its filled states, over all its element's atoms, and its marks are the means around their 10% and 90% points. Its count includes its share of the bonds, so a formally empty shell has one too.", "Energies are from the Fermi level, and states are counted down to −12 eV, or −17 for La 5d and Y 4d. A shell may have gaps between its marks, so its centre is a mean and needn't be a level. Weight in a distant band can pull a mark far out, and the centre too.", "Densities of states are of both spins, and are converged to about 5%, except beside narrow peaks and in dips. Those at the Fermi level are averaged over about 0.1 eV, so beside a steep edge they take in its tail.", "The rest of the states lies in shells that aren't named, such as most elements' outer s, or in no orbital, as between the atoms. Most metals' empty p shells aren't projected on, so their neighbours' counts and shares take in part of that weight.", "The d shells of La and Y are wide enough to take in part of the neighbours' states, so their weight in the filled states and at the Fermi level can be too high.", "The f shell of La is empty in the free atom, so its count is mixed in from other states, and its weight in the filled states and at the Fermi level depends much on the projection."], "caution": "The crystal's structure or ground state is in some doubt; see the notes after the results.", "structure": {"cell": {"a": 3.904, "b": 11.978, "c": 10.276}, "sites": [["La", "8f", 0, 0.1386, 0.07], ["Y", "4c", 0, 0.4089, 0.25], ["Rh", "4c", 0, 0.7249, 0.25]], "relaxed_in": "r²SCAN", "starting_structure": "a calculated one from the Alexandria database"}, "values": {"filled_shells": {"La 5d": {"electrons_per_atom": 2.3, "centre_eV": -1.46, "lower_mark_eV": -3.0, "upper_mark_eV": -0.2}, "La 4f": {"electrons_per_atom": 0.1, "centre_eV": -1.56, "lower_mark_eV": -2.9, "upper_mark_eV": -0.2}, "Y 4d": {"electrons_per_atom": 1.7, "centre_eV": -1.27, "lower_mark_eV": -2.8, "upper_mark_eV": -0.2}, "Rh 4d": {"electrons_per_atom": 8.3, "centre_eV": -2.58, "lower_mark_eV": -3.1, "upper_mark_eV": -1.8}}, "states_at_the_fermi_level_per_eV_per_atom": 0.98, "mean_states_per_eV_per_atom_in_ranges_from_the_fermi_level": {"−1.5 to 0 eV": 0.9, "−0.3 to 0 eV": 1.07, "0 to 0.3 eV": 1.02, "0 to 1.5 eV": 1.2}, "shares_at_the_fermi_level_percent": {"La 5d": 51, "Y 4d": 24, "Rh 4d": 7, "La 4f": 5, "the rest": 14}, "states_at_the_fermi_level_per_eV_per_atom_of_its_element": {"La 5d": 1.0, "La 4f": 0.092, "Y 4d": 0.93, "Rh 4d": 0.28}}, "ground_state": {"method": "r²SCAN", "program": "our DFT code", "energy_above_hull_meV_per_atom": 61, "magnetic_order": "ferromagnetic", "kind_of_order_is_decided_in_this_method": false}, "notes_on_the_results": {"notes": ["Within 1.5 eV of the Fermi level the density of states, per eV and atom and averaged over about 0.1 eV, is highest (1.50) at the upper end of that range. Within 1.5 eV of the Fermi level it is lowest (0.50) at the lower end of that range.", "The remaining notes are on the crystal's structure and ground state.", "Another structure of this formula, one from Alexandria in space group Pnma, lies 39 meV per atom below the crystal.", "The magnetic order is undecided, since a rougher run with opposed spins, which are slight within the atomic spheres, ended near or below parallel spins and wasn't followed up. DFT often gives a metal weak moments that the real one lacks, so this one's may not be real."]}, "run_times": {"this_property": ["Our DFT code, r²SCAN single point with density of states (8 atoms, 400 k-points, 2,268-point k-mesh for the density of states, spin-polarised): 2.4 min on 16 vCPUs (Intel Xeon)."]}}